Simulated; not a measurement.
{"material": "Ti₅Si₃ on ZnSe(110)", "family": "semiconductors under one contact", "design": {"semiconductor": "ZnSe", "face": "(110)", "contact": "Ti5Si3"}, "name": "Ti₅Si₃ on ZnSe(110)", "semiconductor": "ZnSe", "semiconductor_face": "(110)", "contact": "Ti5Si3", "contact_structure": "Mn₅Si₃ type", "contact_space_group": "P6_3/mcm", "spin": "none, so any magnetic order is left out", "terminating_element": null, "segregated_element": null, "method": "Periodic cells of alternating semiconductor and contact, each with two interfaces and its own orientation of the contact, which takes the strain. The learned potential PET-MAD chose each cell's endings and arrangement. Our DFT code then relaxed all but the semiconductor's middle in r²SCAN (PAW, 480 eV). A barrier joins r²SCAN's Fermi level to the bulk's HSE06 band edges through the electrostatic potential in that middle, with spin–orbit coupling in the valence edge. It and the interface energy are means of the cell's two interfaces. The interface energy is against the bulk semiconductor and the strained contact, whose strain energy is the learned potential's, at the chemical potentials given, which are in the middle of any range that is left free, and against the pure element for any added atoms. That with no reservoir has each cell at the potentials that favour it least, of those that the two crystals allow. A relaxation has settled once its forces are under 0.12 eV/Å and the next step promises under 0.03 eV, or once they are under 0.35 eV/Å and two steps have gained under 0.03 eV.", "check_against_measurements": {"summary": "The calculated electron barriers were compared with 84 published values, for cleanly laid metals and a few silicides on 16 semiconductors, and their difference between two semiconductors under one contact was 0.42 eV off (root mean square), or 0.38 eV without two partly finished cases. Diamond, SiC, GaN and ZnO were then set aside, as their barriers had been 0.6 to 1.2 eV off in separate checks of changing the contact, and on the other eleven it was 0.30 eV off, against 0.58 eV for predicting none, with barriers that were 0.16 eV too low on average, and nearly 0.4 eV on ZnS, ZnTe and CdTe. The difference between two contacts on one III–V crystal was worse than predicting none, and so was that between two nitrides or other such compounds on Si or Ge. On Ge, counting a later comparison, six of the seven contacts that were calculated under 0.35 eV measure 0.49 to 0.60. The ordered alloys, InAs, GaSb, AlSb, AlP, BP, BAs, BeTe, CdSe, the polar faces of CdS, compound contacts on any of these but Si and Ge, hole barriers, interface energies and the effect of changing the face are unchecked.", "properties": {"electron barrier": {"bar": "missed, with an error in a change of 0.42 eV, against a bar of 0.40 and 1.50 for predicting no change, once two partly finished cases are counted", "least_change_taken_as_resolved": "0.45 eV"}}, "failed": {"a barrier's change between two contacts on one III–V crystal": "an error in a change of 0.22 eV, against a bar of 0.40 and 0.17 for predicting no change", "a barrier's change between two nitrides or other such compounds on Si or Ge": "an error in a change of 0.36 eV, against a bar of 0.40 and 0.26 for predicting no change"}}, "notes": ["with one cell, the barrier is that of the arrangement found, and another search could give a different one", "every interface is clean and at 0 K; the search lets the outer 3 to 4 Å of each crystal mix, which for a reactive metal can take up most or all of the contact, as that may be only 11 Å thick", "the search is short and can miss the lowest arrangement, and the barriers have no image lowering or band bending", "the k-mesh is shifted to leave out the zone's centre, so states at a band's very edge aren't sampled; a negative barrier means that the Fermi level lies in the band, and its size is rough", "VASP supplied the band edges' small steps from the k-mesh to the true extrema, and the spin–orbit shift"], "caution": "Some of these results are doubtful; see the notes after them.", "electron_barrier_eV": 0.55, "hole_barrier_eV": 1.74, "hse06_band_gap_eV": 2.29, "interface_energy_J_per_m2": 0.78, "interface_energy_with_no_reservoir_J_per_m2": 2.07, "values_are": "means over the cells", "cells_without_a_result": 0, "barrier_standard_error_eV": 0.14, "barrier_standard_error_is": "from the 0.14 eV by which such a contact's cells usually scatter", "chemical_potentials_against_the_elements_eV": {"Zn": -0.85, "Se": -0.85, "Ti": -0.65, "Si": -1.08}, "cells": [{"contact_face": "(10-10)", "contact_strains_percent": [-4.0, -6.8], "area_angstrom2": 68.1, "formula": "Se43Si24Ti49Zn37", "electron_barrier_eV": 0.55, "hole_barrier_eV": 1.74, "interface_energy_J_per_m2": 0.78, "rough_electron_barriers_at_the_semiconductors_upper_and_lower_faces_from_the_field_in_its_middle_eV": [0.46, 0.65], "k_mesh": [4, 4, 1], "largest_force_eV_per_angstrom": 0.058, "relaxation_settled": true, "thickest_mixed_layer_angstrom": 0.9, "contact_atoms": 73, "contact_atoms_over_3.6_angstrom_from_the_semiconductors": 51, "structure_from_the_learned_potential": {"lattice_angstrom": [[4.007, 5.667, 0.0], [-8.015, 5.667, 0.0], [3.213, -2.671, 42.646]], "species": ["Ti", "Ti", "Ti", "Ti", "Si", "Si", "Si", "Si", "Si", "Si", "Si", "Si", "Ti", "Ti", "Ti", "Ti", "Ti", "Ti", "Ti", "Ti", "Se", "Ti", "Zn", "Se", "Se", "Se", "Se", "Se", "Se", "Zn", "Zn", "Zn", "Zn", "Zn", "Zn", "Se", "Se", "Se", "Se", "Se", "Se", "Zn", "Zn", "Zn", "Se", "Se", "Se", "Zn", "Zn", "Zn", "Se", "Se", "Se", "Zn", "Zn", "Zn", "Se", "Se", "Se", "Zn", "Zn", "Zn", "Se", "Se", "Se", "Zn", "Zn", "Zn", "Se", "Se", "Se", "Zn", "Zn", "Zn", "Se", "Se", "Se", "Zn", "Zn", "Zn", "Se", "Se", "Zn", "Zn", "Se", "Zn", "Zn", "Se", "Zn", "Se", "Zn", "Se", "Se", "Zn", "Se", "Zn", "Zn", "Se", "Ti", "Se", "Se", "Se", "Ti", "Ti", "Ti", "Ti", "Ti", "Ti", "Ti", "Ti", "Si", "Si", "Si", "Si", "Ti", "Ti", "Ti", "Ti", "Ti", "Ti", "Ti", "Ti", "Ti", "Ti", "Ti", "Si", "Si", "Si", "Si", "Si", "Si", "Si", "Si", "Ti", "Ti", "Ti", "Ti", "Ti", "Ti", "Ti", "Ti", "Ti", "Ti", "Si", "Si", "Si", "Si", "Ti", "Ti", "Ti", "Ti", "Ti", "Ti"], "cartesian_positions_angstrom": [[-3.891, 10.26, -17.067], [2.111, 6.0, -17.057], [-1.889, 8.826, -17.046], [0.1, 7.394, -17.035], [-3.63, 4.187, -16.534], [-0.132, 4.908, -16.537], [0.351, 1.403, -16.548], [-4.147, 7.795, -16.521], [-6.108, 5.008, -15.3], [-2.094, 2.179, -15.262], [2.356, 4.184, -15.248], [-1.696, 7.003, -15.196], [-3.901, 5.96, -14.663], [-5.912, 7.406, -14.614], [-1.875, 4.559, -14.544], [0.136, 3.175, -14.55], [0.583, 5.998, -14.341], [-0.394, 8.826, -14.268], [3.612, 6.064, -14.276], [-3.37, 8.885, -14.248], [-4.423, 7.454, -12.616], [-1.916, 6.694, -12.618], [1.367, 7.696, -12.458], [-3.497, 4.515, -12.407], [-0.178, 4.611, -12.403], [-3.452, 10.684, -12.34], [2.012, 7.081, -10.123], [-1.934, 7.14, -10.042], [-6.054, 7.242, -9.951], [-3.92, 11.416, -9.992], [0.031, 5.681, -9.935], [-4.074, 5.97, -9.699], [-1.999, 2.79, -8.06], [-2.013, 8.576, -7.964], [-6.009, 8.516, -7.96], [-4.018, 9.945, -8.047], [-0.019, 4.235, -8.021], [-3.98, 4.233, -8.032], [-2.004, 7.084, -6.011], [-6.011, 7.084, -6.011], [-2.004, 1.417, -6.011], [-4.007, 5.667, -6.011], [-8.014, 5.667, -6.011], [0.0, 5.667, -6.011], [-4.007, 4.25, -4.007], [-4.007, 9.918, -4.007], [0.0, 4.25, -4.007], [-2.004, 8.501, -4.007], [-6.011, 8.501, -4.007], [-2.004, 2.834, -4.007], [-2.004, 7.084, -2.004], [-6.011, 7.084, -2.004], [-2.004, 1.417, -2.004], [-4.007, 5.667, -2.004], [-8.014, 5.667, -2.004], [0.0, 5.667, -2.004], [-4.007, 4.25, 0.0], [-4.007, 9.918, 0.0], [0.0, 4.25, 0.0], [-2.004, 8.501, 0.0], [-6.011, 8.501, 0.0], [-2.004, 2.834, 0.0], [-2.004, 7.084, 2.004], [-6.011, 7.084, 2.004], [-2.004, 1.417, 2.004], [-4.007, 5.667, 2.004], [-8.014, 5.667, 2.004], [0.0, 5.667, 2.004], [-4.007, 4.25, 4.007], [-4.007, 9.918, 4.007], [0.0, 4.25, 4.007], [-2.004, 8.501, 4.007], [-6.011, 8.501, 4.007], [-2.004, 2.834, 4.007], [-2.004, 7.084, 6.011], [-6.011, 7.084, 6.011], [-2.004, 1.417, 6.011], [-4.007, 5.667, 6.011], [-8.014, 5.667, 6.011], [0.0, 5.667, 6.011], [-4.045, 9.809, 7.881], [-3.962, 4.208, 8.021], [-1.976, 8.499, 7.98], [-6.093, 8.515, 7.984], [-0.002, 4.346, 8.153], [-1.939, 2.817, 8.07], [3.807, 5.604, 9.745], [-6.144, 6.902, 9.82], [-4.028, 5.673, 9.946], [-2.031, 7.138, 10.022], [0.04, 5.815, 10.168], [2.066, 7.216, 10.245], [-4.458, 9.652, 11.603], [-2.156, 8.844, 11.744], [-4.337, 4.656, 12.193], [-5.653, 7.423, 12.165], [-0.382, 1.78, 12.393], [-0.476, 4.914, 12.538], [1.739, 4.22, 13.377], [-2.464, 7.211, 14.006], [1.061, 7.942, 14.168], [-2.938, 10.78, 14.357], [-4.562, 5.96, 14.481], [-6.736, 7.552, 14.568], [-0.813, 3.388, 14.586], [-0.295, 6.077, 14.934], [-4.241, 8.832, 14.996], [-1.123, 9.056, 15.069], [2.779, 6.178, 15.08], [1.436, 4.198, 16.619], [-5.258, 7.369, 16.697], [-1.334, 4.619, 16.717], [-0.126, 2.069, 16.717], [-4.038, 4.899, 16.733], [-2.537, 7.108, 16.754], [-2.845, 2.414, 16.814], [-6.804, 5.259, 16.88], [-0.214, 6.116, 18.414], [-4.223, 8.943, 18.402], [-1.144, 9.037, 18.427], [2.846, 6.198, 18.421], [-4.695, 6.158, 18.933], [-0.687, 3.328, 18.916], [-2.683, 4.744, 18.928], [-6.698, 7.566, 18.895], [-2.45, 7.206, 19.377], [1.556, 4.358, 19.345], [-2.923, 2.277, 19.393], [-6.94, 5.107, 19.41], [-4.459, 4.364, 20.782], [-0.448, 1.527, 20.768], [-0.922, 5.115, 20.779], [-4.935, 7.947, 20.772], [-0.684, 7.571, 21.235], [-4.706, 10.4, 21.233], [-2.693, 8.984, 21.237], [1.318, 6.147, 21.228], [-3.162, 6.198, 21.729], [0.843, 3.362, 21.721], [-2.214, 3.282, 21.733], [-6.227, 6.116, 21.737], [-4.574, 4.2, 23.434], [-0.564, 1.362, 23.431], [0.724, 7.423, 23.413], [-3.307, 10.256, 23.41], [-2.083, 7.722, 23.411], [1.917, 4.876, 23.421], [-0.801, 5.286, 23.439], [-4.815, 8.111, 23.433], [-2.191, 3.299, 25.06], [-6.218, 6.127, 25.038], [-3.156, 6.197, 25.067], [0.838, 3.357, 25.119]]}, "structure_relaxed_in_r2scan": {"lattice_angstrom": [[4.007, 5.667, 0.0], [-8.015, 5.667, 0.0], [3.204, -2.648, 42.624]], "species": ["Ti", "Ti", "Ti", "Ti", "Si", "Si", "Si", "Si", "Si", "Si", "Si", "Si", "Ti", "Ti", "Ti", "Ti", "Ti", "Ti", "Ti", "Ti", "Se", "Ti", "Zn", "Se", "Se", "Se", "Se", "Se", "Se", "Zn", "Zn", "Zn", "Zn", "Zn", "Zn", "Se", "Se", "Se", "Se", "Se", "Se", "Zn", "Zn", "Zn", "Se", "Se", "Se", "Zn", "Zn", "Zn", "Se", "Se", "Se", "Zn", "Zn", "Zn", "Se", "Se", "Se", "Zn", "Zn", "Zn", "Se", "Se", "Se", "Zn", "Zn", "Zn", "Se", "Se", "Se", "Zn", "Zn", "Zn", "Se", "Se", "Se", "Zn", "Zn", "Zn", "Se", "Se", "Zn", "Zn", "Se", "Zn", "Zn", "Se", "Zn", "Se", "Zn", "Se", "Se", "Zn", "Se", "Zn", "Zn", "Se", "Ti", "Se", "Se", "Se", "Ti", "Ti", "Ti", "Ti", "Ti", "Ti", "Ti", "Ti", "Si", "Si", "Si", "Si", "Ti", "Ti", "Ti", "Ti", "Ti", "Ti", "Ti", "Ti", "Ti", "Ti", "Ti", "Si", "Si", "Si", "Si", "Si", "Si", "Si", "Si", "Ti", "Ti", "Ti", "Ti", "Ti", "Ti", "Ti", "Ti", "Ti", "Ti", "Si", "Si", "Si", "Si", "Ti", "Ti", "Ti", "Ti", "Ti", "Ti"], "cartesian_positions_angstrom": [[-3.899, 10.243, -17.098], [2.115, 5.994, -17.063], [-1.889, 8.812, -17.071], [0.106, 7.388, -17.048], [-3.653, 4.193, -16.554], [-0.136, 4.911, -16.561], [0.37, 1.374, -16.569], [-4.138, 7.784, -16.539], [-6.081, 5.02, -15.378], [-2.112, 2.161, -15.247], [2.349, 4.145, -15.295], [-1.704, 7.0, -15.227], [-3.897, 5.966, -14.643], [-5.91, 7.392, -14.581], [-1.881, 4.562, -14.553], [0.131, 3.168, -14.579], [0.572, 5.959, -14.349], [-0.394, 8.832, -14.294], [3.597, 6.052, -14.334], [-3.352, 8.884, -14.293], [-4.382, 7.475, -12.598], [-1.85, 6.749, -12.632], [1.258, 7.718, -12.442], [-3.523, 4.513, -12.408], [-0.182, 4.573, -12.394], [-3.455, 10.738, -12.364], [1.996, 7.081, -10.131], [-1.937, 7.128, -10.023], [-6.062, 7.229, -9.929], [-3.939, 11.4, -10.039], [0.023, 5.685, -9.904], [-4.069, 5.972, -9.718], [-2.01, 2.78, -8.079], [-2.014, 8.569, -7.983], [-6.002, 8.516, -7.961], [-4.017, 9.948, -8.041], [-0.021, 4.22, -7.996], [-3.983, 4.24, -8.023], [-2.004, 7.084, -6.011], [-6.011, 7.084, -6.011], [-2.004, 1.417, -6.011], [-4.007, 5.667, -6.011], [-8.014, 5.667, -6.011], [0.0, 5.667, -6.011], [-4.007, 4.25, -4.007], [-4.007, 9.918, -4.007], [0.0, 4.25, -4.007], [-2.004, 8.501, -4.007], [-6.011, 8.501, -4.007], [-2.004, 2.834, -4.007], [-2.004, 7.084, -2.004], [-6.011, 7.084, -2.004], [-2.004, 1.417, -2.004], [-4.007, 5.667, -2.004], [-8.014, 5.667, -2.004], [0.0, 5.667, -2.004], [-4.007, 4.25, 0.0], [-4.007, 9.918, 0.0], [0.0, 4.25, 0.0], [-2.004, 8.501, 0.0], [-6.011, 8.501, 0.0], [-2.004, 2.834, 0.0], [-2.004, 7.084, 2.004], [-6.011, 7.084, 2.004], [-2.004, 1.417, 2.004], [-4.007, 5.667, 2.004], [-8.014, 5.667, 2.004], [0.0, 5.667, 2.004], [-4.007, 4.25, 4.007], [-4.007, 9.918, 4.007], [0.0, 4.25, 4.007], [-2.004, 8.501, 4.007], [-6.011, 8.501, 4.007], [-2.004, 2.834, 4.007], [-2.004, 7.084, 6.011], [-6.011, 7.084, 6.011], [-2.004, 1.417, 6.011], [-4.007, 5.667, 6.011], [-8.014, 5.667, 6.011], [0.0, 5.667, 6.011], [-4.034, 9.824, 7.886], [-3.954, 4.196, 8.017], [-1.981, 8.492, 8.003], [-6.076, 8.51, 8.001], [0.013, 4.34, 8.149], [-1.923, 2.806, 8.085], [3.847, 5.611, 9.785], [-6.079, 6.869, 9.796], [-3.99, 5.626, 9.987], [-2.026, 7.128, 10.036], [0.064, 5.828, 10.19], [2.081, 7.216, 10.231], [-4.457, 9.68, 11.633], [-2.19, 8.802, 11.814], [-4.313, 4.587, 12.266], [-5.798, 7.501, 12.137], [-0.455, 1.54, 12.478], [-0.497, 4.964, 12.539], [1.747, 4.309, 13.466], [-2.471, 7.282, 14.021], [1.136, 7.854, 14.124], [-2.905, 10.816, 14.348], [-4.577, 6.062, 14.468], [-6.739, 7.612, 14.549], [-0.824, 3.452, 14.542], [-0.329, 6.123, 14.977], [-4.259, 8.907, 14.992], [-0.969, 9.122, 14.798], [2.83, 6.156, 15.099], [1.415, 4.208, 16.582], [-5.278, 7.418, 16.672], [-1.343, 4.641, 16.69], [-0.125, 2.104, 16.684], [-4.061, 4.904, 16.662], [-2.578, 7.092, 16.77], [-2.829, 2.47, 16.781], [-6.785, 5.323, 16.859], [-0.222, 6.144, 18.359], [-4.217, 8.957, 18.369], [-1.172, 9.043, 18.363], [2.842, 6.22, 18.378], [-4.712, 6.168, 18.879], [-0.696, 3.349, 18.878], [-2.708, 4.754, 18.865], [-6.707, 7.578, 18.869], [-2.467, 7.211, 19.36], [1.547, 4.372, 19.31], [-2.931, 2.293, 19.357], [-6.945, 5.121, 19.389], [-4.48, 4.374, 20.737], [-0.464, 1.54, 20.734], [-0.942, 5.143, 20.736], [-4.94, 7.962, 20.738], [-0.694, 7.589, 21.212], [-4.715, 10.415, 21.216], [-2.71, 9.0, 21.221], [1.304, 6.154, 21.205], [-3.181, 6.207, 21.69], [0.829, 3.374, 21.686], [-2.228, 3.297, 21.676], [-6.235, 6.134, 21.706], [-4.601, 4.186, 23.393], [-0.589, 1.356, 23.397], [0.724, 7.441, 23.37], [-3.31, 10.276, 23.385], [-2.105, 7.734, 23.371], [1.907, 4.887, 23.385], [-0.792, 5.328, 23.399], [-4.812, 8.145, 23.398], [-2.182, 3.34, 24.97], [-6.226, 6.145, 25.022], [-3.183, 6.199, 25.007], [0.826, 3.362, 25.071]]}}], "notes_on_the_results": {"notes": ["in cell 1 the two interfaces together are rich in the semiconductor's anions, as the search could choose among a face's endings and add atoms; a real contact with fewer to draw on could have another barrier", "the search could add or remove atoms at the chemical potentials given, as if from a reservoir, and the interface energy includes what that gained; had the two crystals been their only source, with pure elements left over, the same cells would give 2.07 J/m², or less if those elements reacted in turn", "the calculated gap is 0.2 to 0.4 eV narrower than the measured one"]}, "run_times": ["structure search with the learned potential PET-MAD (153 atoms): 806 s on 16 vCPUs (AMD EPYC).", "r²SCAN relaxation in our DFT code (153 atoms): 357 s on 16 vCPUs (AMD EPYC).", "r²SCAN single point in our DFT code (153 atoms): 391 s on 60 vCPUs (AMD EPYC)."]}